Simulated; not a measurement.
{"formula": "Ba2LaCu2NbO8", "space_group": "I4/mcm", "property": "phonon spectrum", "method": {"name": "harmonic phonons by finite displacements in r²SCAN", "program": "Our DFT code for the forces and phonopy 4.13 for the interpolation, with our own scripts for the force constants and sums", "known_error": "In our tests of r²SCAN, 11 of 136 crystals with a measured structure had an imaginary mode, and in 7 crystals whose lowest mode was at 20i to 73i cm⁻¹, VASP's lay within 9 cm⁻¹ of it."}, "notes": ["The force constants are from frozen waves at 4 distinct wavevectors, on a superlattice that is at least 11 Å across.", "The LO–TO splitting is from Born charges and ε∞ found by perturbation theory in our DFT code with PBEsol+U, on the crystal as relaxed in PBEsol+U, with a U of 7 eV on Cu, so the longitudinal modes and the highest frequency are less sure than the rest.", "The zone's boundary is listed only where a wave doubles the cell.", "The dispersion's lines are in the reciprocal axes of the conventional cell, and run from Γ up to the wave that doubles the primitive cell. A point with * is interpolated, which is least sure for the lowest branches, and can make a real mode imaginary. At ζ = 0 the longitudinal modes have their shift for that direction.", "A negative frequency is an imaginary one.", "Wavevectors q are in the reciprocal axes of the conventional cell.", "The remaining notes are on the crystal's structure and ground state.", "r²SCAN can choose the wrong magnetic order, or give one to a crystal that really has none."], "caution": "Some of these results are doubtful; see the notes after them.", "structure": {"cell": {"a": 5.597, "c": 24.223}, "sites": [["Ba", "8g", 0, 0.5, 0.0973], ["La", "4b", 0, 0.5, 0.25], ["Cu", "8f", 0, 0, 0.1778], ["Nb", "4c", 0, 0, 0], ["O", "8f", 0, 0, 0.0808], ["O", "8h", 0.2101, 0.7101, 0], ["O", "16l", 0.2493, 0.7493, 0.315]], "relaxed_in": "r²SCAN", "starting_structure": "a calculated one from the Materials Project"}, "values": {"has_imaginary_modes": true, "most_imaginary_frequency_cm-1": -82, "most_imaginary_at": "Γ", "highest_frequency_cm-1": 856, "optical_frequencies_at_gamma_cm-1": [-82, -82, 75, 75, 76, 76, 90, 100, 103, 103, 109, 109, 109, 120, 120, 131, 136, 138, 138, 139, 139, 143, 143, 147, 147, 148, 159, 160, 160, 164, 182, 192, 201, 201, 215, 228, 232, 236, 236, 257, 257, 270, 270, 276, 276, 277, 277, 291, 291, 293, 297, 297, 323, 323, 330, 331, 345, 345, 371, 371, 392, 407, 407, 422, 422, 428, 465, 484, 484, 485, 485, 488, 492, 518, 518, 545, 553, 557, 594, 668, 856], "frequencies_at_zone_boundary_cm-1": {"q = (0, 0, 1)": [-81, -81, 41, 41, 43, 43, 64, 70, 87, 89, 89, 102, 102, 103, 108, 108, 120, 120, 136, 138, 139, 140, 140, 144, 144, 144, 144, 151, 155, 160, 160, 163, 175, 183, 196, 203, 203, 216, 228, 232, 247, 247, 249, 249, 263, 263, 272, 272, 286, 286, 286, 297, 297, 297, 323, 323, 330, 330, 345, 345, 371, 371, 396, 407, 407, 417, 418, 418, 430, 463, 484, 484, 485, 485, 488, 497, 518, 518, 539, 553, 560, 668, 691, 856], "q = (1/2, 1/2, 0)": [-39, -39, 80, 83, 84, 84, 84, 85, 90, 95, 98, 101, 101, 104, 104, 118, 121, 121, 125, 138, 152, 156, 164, 164, 167, 173, 175, 175, 180, 182, 182, 183, 203, 203, 203, 220, 231, 232, 241, 241, 247, 255, 266, 274, 279, 286, 291, 303, 306, 308, 309, 311, 312, 312, 321, 338, 340, 340, 344, 350, 363, 363, 427, 428, 428, 432, 439, 444, 447, 449, 450, 454, 461, 461, 468, 468, 496, 496, 513, 518, 553, 555, 806, 806], "q = (1/2, 0, 1/2)": [74, 74, 86, 86, 87, 87, 92, 92, 96, 96, 97, 97, 110, 110, 121, 121, 128, 128, 141, 141, 153, 153, 158, 158, 164, 164, 176, 176, 192, 192, 200, 200, 209, 209, 214, 214, 219, 219, 228, 228, 248, 248, 255, 255, 268, 268, 275, 275, 281, 281, 296, 296, 299, 299, 301, 301, 328, 328, 372, 372, 376, 376, 386, 386, 388, 388, 416, 416, 430, 430, 453, 453, 485, 485, 505, 505, 540, 540, 550, 550, 564, 564, 810, 810]}, "dispersion_cm-1": {"(ζ, 0, 0)": {"ζ = 0": [-82, 0, 0, 0, 69, 75, 76, 76, 90, 100, 102, 103, 109, 109, 109, 109, 120, 131, 135, 138, 138, 139, 139, 143, 143, 147, 147, 148, 156, 159, 160, 164, 182, 192, 193, 201, 215, 228, 232, 234, 236, 241, 257, 257, 270, 270, 276, 277, 277, 277, 291, 291, 293, 297, 297, 323, 330, 331, 345, 345, 367, 371, 391, 392, 407, 407, 422, 422, 428, 465, 484, 484, 485, 488, 492, 498, 518, 545, 553, 557, 594, 605, 668, 856], "ζ = 1/2*": [72, 77, 85, 86, 88, 88, 91, 92, 94, 96, 99, 99, 109, 111, 120, 122, 125, 130, 141, 142, 153, 153, 158, 158, 164, 165, 176, 177, 191, 193, 200, 201, 208, 210, 212, 214, 219, 219, 225, 237, 238, 252, 255, 256, 266, 272, 273, 276, 277, 287, 289, 297, 297, 300, 301, 313, 316, 333, 371, 372, 376, 376, 385, 386, 388, 389, 412, 421, 426, 431, 452, 454, 485, 485, 503, 507, 541, 541, 546, 555, 561, 566, 810, 810], "ζ = 1": [-81, -81, 41, 41, 43, 43, 64, 70, 87, 89, 89, 102, 102, 103, 108, 108, 120, 120, 136, 138, 139, 140, 140, 144, 144, 144, 144, 151, 155, 160, 160, 163, 175, 183, 196, 203, 203, 216, 228, 232, 247, 247, 249, 249, 263, 263, 272, 272, 286, 286, 286, 297, 297, 297, 323, 323, 330, 330, 345, 345, 371, 371, 396, 407, 407, 417, 418, 418, 430, 463, 484, 484, 485, 485, 488, 497, 518, 518, 539, 553, 560, 668, 691, 856]}, "(ζ, ζ, 0)": {"ζ = 0": [-82, 0, 0, 0, 69, 75, 76, 76, 90, 100, 102, 103, 109, 109, 109, 109, 120, 131, 135, 138, 138, 139, 139, 143, 143, 147, 147, 148, 156, 159, 160, 164, 182, 192, 193, 201, 215, 228, 232, 234, 236, 241, 257, 257, 270, 270, 276, 277, 277, 277, 291, 291, 293, 297, 297, 323, 330, 331, 345, 345, 367, 371, 391, 392, 407, 407, 422, 422, 428, 465, 484, 484, 485, 488, 492, 498, 518, 545, 553, 557, 594, 605, 668, 856], "ζ = 1/4*": [46, 62, 72, 73, 82, 83, 85, 92, 97, 98, 102, 105, 106, 111, 119, 124, 124, 125, 129, 139, 149, 153, 155, 157, 158, 160, 162, 163, 171, 174, 191, 196, 202, 203, 212, 216, 219, 229, 236, 236, 242, 250, 254, 261, 271, 273, 276, 277, 282, 287, 288, 289, 302, 303, 316, 317, 342, 348, 349, 350, 354, 356, 381, 394, 413, 421, 421, 435, 439, 456, 467, 469, 471, 475, 482, 498, 514, 541, 541, 548, 560, 567, 761, 840], "ζ = 1/2": [-39, -39, 80, 83, 84, 84, 84, 85, 90, 95, 98, 101, 101, 104, 104, 118, 121, 121, 125, 138, 152, 156, 164, 164, 167, 173, 175, 175, 180, 182, 182, 183, 203, 203, 203, 220, 231, 232, 241, 241, 247, 255, 266, 274, 279, 286, 291, 303, 306, 308, 309, 311, 312, 312, 321, 338, 340, 340, 344, 350, 363, 363, 427, 428, 428, 432, 439, 444, 447, 449, 450, 454, 461, 461, 468, 468, 496, 496, 513, 518, 553, 555, 806, 806]}, "(0, 0, ζ)": {"ζ = 0": [-82, -82, 0, 0, 0, 75, 75, 76, 76, 90, 100, 103, 103, 109, 109, 110, 120, 120, 131, 138, 138, 139, 139, 143, 143, 147, 147, 148, 159, 160, 160, 162, 164, 182, 200, 201, 201, 215, 228, 232, 236, 236, 257, 257, 270, 270, 276, 276, 277, 277, 291, 293, 297, 297, 323, 323, 330, 331, 345, 345, 371, 371, 392, 407, 407, 420, 422, 422, 433, 465, 484, 484, 485, 485, 488, 492, 518, 518, 545, 553, 557, 668, 678, 856], "ζ = 1/2*": [-82, -82, 21, 21, 34, 61, 61, 85, 85, 89, 96, 102, 103, 103, 109, 109, 120, 120, 135, 138, 139, 139, 139, 143, 143, 146, 146, 149, 158, 160, 160, 163, 169, 182, 199, 202, 202, 216, 228, 232, 239, 239, 256, 256, 266, 266, 272, 272, 283, 283, 288, 295, 297, 297, 323, 323, 330, 331, 345, 345, 371, 371, 394, 407, 407, 419, 420, 420, 431, 464, 484, 484, 485, 485, 488, 495, 518, 518, 542, 553, 559, 667, 685, 856], "ζ = 1": [-81, -81, 41, 41, 43, 43, 64, 70, 87, 89, 89, 102, 102, 103, 108, 108, 120, 120, 136, 138, 139, 140, 140, 144, 144, 144, 144, 151, 155, 160, 160, 163, 175, 183, 196, 203, 203, 216, 228, 232, 247, 247, 249, 249, 263, 263, 272, 272, 286, 286, 286, 297, 297, 297, 323, 323, 330, 330, 345, 345, 371, 371, 396, 407, 407, 417, 418, 418, 430, 463, 484, 484, 485, 485, 488, 497, 518, 518, 539, 553, 560, 668, 691, 856]}}, "density_of_states": {"bin_width_cm-1": 50, "percent_of_modes": [1, 12, 14, 13, 11, 12, 8, 6, 8, 6, 5, 3, 0, 0, 0, 1, 1, 0], "percent_imaginary": 0.2}, "mean_frequency_cm-1": null, "zero_point_energy_meV_per_atom": null, "vibrational_entropy_J_per_K_mol_atoms": null, "isochoric_heat_capacity_J_per_K_mol_atoms": null}, "ground_state": {"method": "r²SCAN", "program": "our DFT code", "energy_above_hull_meV_per_atom": 0, "magnetic_order": "antiferromagnetic"}, "notes_on_the_results": {"notes": ["There are imaginary modes at 3 of the 4 wavevectors that were calculated. The lowest calculated mode is 82i cm⁻¹ at Γ. It has 58% of its kinetic energy on Nb and 40% on O, and moves the atoms mostly perpendicular to c. So the crystal would distort at 0 K, unless zero-point motion prevents it. Heat can make such a structure stable, which harmonic phonons can't show.", "The optical frequencies at Γ are without the shift of the longitudinal modes, which takes none above the highest.", "The sums over the modes don't count as values, since they need every mode to be real. With every imaginary mode, which is 0.2% of all, taken as a real one of the same size, the sums over the zone give a mean frequency of 279 cm⁻¹, a zero-point energy of 51.8 meV per atom, and at 298 K an entropy of 24.5 and a heat capacity of 21.0 J/(K·mol of atoms).", "The forces are those of its calculated antiferromagnetic order at 0 K.", "The remaining notes are on the crystal's structure and ground state.", "Without a U, the gap in r²SCAN of a compound with moments on an open d shell can be several times too narrow."]}, "run_times": {"this_property": ["Our DFT code, r²SCAN single point, 60 runs (spin-polarised): from 42 s (28 atoms, 200 k-points) to 5.1 min (56 atoms, 100 k-points) on 16 vCPUs (AMD EPYC), summing to 3.7 h.", "Our DFT code, PBEsol+U single point, 2 runs (28 atoms, 25 k-points, spin-polarised): 20 to 22 s each on 4 vCPUs (AMD EPYC).", "Our DFT code, PBEsol+U single point, 2 runs (28 atoms, spin-polarised): 17 s (100 k-points) and 27 s (200 k-points) on 16 vCPUs (AMD EPYC).", "Our DFT code, PBEsol+U search for the lowest filling of the orbitals (28 atoms, 9 k-points, spin-polarised, light settings): 20 s on 4 vCPUs (AMD EPYC).", "Our DFT code, PBEsol+U relaxation (28 atoms, 64 k-points, spin-polarised, 8 steps): 33 s on 16 vCPUs (AMD EPYC).", "Our DFT code, PBEsol+U single point with band energies, 3 runs (28 atoms, 100 k-points, spin-polarised): from 21 s (bands at 15 k-points) to 39 s (bands at 80 k-points) on 16 vCPUs (AMD EPYC), summing to 85 s.", "Our DFT code, PBEsol+U DFPT permittivity and Born charges with their ground state (28 atoms, 64 k-points, further k-points of its own for the field's response, spin-polarised): 2.2 min on 16 vCPUs (AMD EPYC).", "phonopy, phonon spectrum and thermal properties from given force constants (28 atoms): 8 s on 4 vCPUs (AMD EPYC).", "phonopy, phonon density of states from given force constants (28 atoms): 4 s on 4 vCPUs (AMD EPYC).", "phonopy, phonon dispersion from given force constants (28 atoms): 2 s on 4 vCPUs (AMD EPYC).", "Together these used 60 vCPU-hours."]}}